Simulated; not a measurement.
{"material": "amorphous In₈₁Ge₁₀Mg₉ oxide", "family": "amorphous oxide semiconductors", "design": {"base": "In", "second": "Mg", "second_percent": 9, "third": "Ge", "third_percent": 10, "fourth": null, "fourth_percent": 0}, "nominal_atomic_percent": {"Ge": 3.99, "In": 32.34, "Mg": 3.59, "O": 60.08}, "method": "One cell of this glass, which learned potentials quenched from the melt and DFT then relaxed. One cell's values scatter about the glass's. Springs kept the hot anions from pairing. So fast a quench leaves more disorder than a real glass has, and the composition may really crystallise or unmix. VASP then calculated the cells in r²SCAN+rVV10 at one k-point, without spin. A cell counts as relaxed if no force is over 0.15 eV/Å. A learned potential proposes how the ions follow a strain or a field, and directions in which it slides are pinned. That can leave one cell's modulus a fifth too high. The moduli are Voigt's averages, an upper bound. Neighbours are counted within 1.32 times the cation's usual distance to its three nearest anions, and their means are over the cations. The mean bond length averages each kind of bond's median. The formation energy is from the elements' crystals and molecules, whose runs had their own cutoff and k-meshes, with no correction. The electrons' responses are plain r²SCAN's. ε∞ is from our DFT code, by perturbation theory on a 3×3×3 mesh, with the cells as VASP had relaxed them. The ions' part of κ is VASP's, with Born charges from a finite field at one k-point. The spectrum is VASP's, of independent electrons on a 3×3×3 mesh, with the empty bands raised by HSE06's shift. Tauc's line is fitted where α is 30,000 to 200,000 per cm, and no gap is given where it ends well below the cells' lowest transitions. The index is at 633 nm, from our DFT code's ε∞, with that spectrum's dispersion.", "check_against_measurements": {"summary": "Against measurements on dense films and bulk glasses of oxides and oxynitrides, this method's mean error, and its root-mean-square error in a change, were: density 1% low and 5% (45 cases); Young's modulus 18% low and 21% (29 cases); index 1% high and 3% (34 cases); dielectric constant κ 3% low and 37% (76 cases); Tauc gap 13% low and 23% (31 cases, and 1 with no value). Over amorphous materials of all sorts, they were 1% high and 2% for 50 bond lengths, and 1% high and 13% for 53 coordination numbers. No formation energy or thermal conductivity was compared. Those cases had ε∞ from VASP's finite field at one k-point, so the index and κ with our DFT code's ε∞ haven't been compared with measurements.", "properties": {"density": {"bar": "met", "least_change_taken_as_resolved": "12%"}, "Young's modulus": {"bar": "missed, with an error in a change of 21% (23% among films), against a bar of 11% and 64% for predicting no change", "least_change_taken_as_resolved": "26%"}, "refractive index": {"bar": "missed, with an error in a change of 4.1% among films, against a bar of 3.5% and 19% for predicting no change", "least_change_taken_as_resolved": "7%"}, "dielectric constant κ": {"bar": "missed, with an error in a change of 37% (45% among films), against a bar of 15% and 90% for predicting no change", "least_change_taken_as_resolved": "57%"}, "mean bond length": {"bar": "missed, with an error in a change of 2.7% among films, against a bar of 2% and 22% for predicting no change", "least_change_taken_as_resolved": "4%"}, "mean coordination number": {"bar": "missed, with an error in a change of 13% (15% among films), against a bar of 10% and 69% for predicting no change", "least_change_taken_as_resolved": "17%"}}}, "atoms_in_the_cell": {"Ge": 4, "In": 32, "Mg": 3, "O": 59}, "density_g_per_cm3": 6.379, "youngs_modulus_gpa": 115.336, "mean_coordination": 5.487, "mean_bond_length_angstrom": 2.13, "formation_energy_ev_per_atom": -1.853, "static_dielectric_constant": 14.088, "refractive_index": 2.112, "bulk_modulus_gpa": 116.424, "shear_modulus_gpa": 43.2, "electronic_dielectric_constant": 4.206, "hse06_gap_between_levels_at_gamma_ev": 2.019, "failures": [], "structure_from_the_learned_potential": {"cubic_cell_side_angstrom": 10.928, "positions_angstrom": {"Ge": [[8.175, 5.741, 10.287], [3.878, 10.497, 6.726], [7.029, 0.283, 3.158], [1.001, 3.07, 1.859]], "In": [[8.492, 2.94, 7.27], [1.599, 6.057, 0.072], [6.941, 3.573, 2.089], [6.814, 10.814, 8.258], [3.935, 1.567, 3.826], [2.937, 8.923, 9.794], [5.233, 1.072, 0.463], [8.729, 8.313, 7.575], [3.857, 4.326, 2.295], [6.81, 6.986, 2.517], [8.905, 6.049, 5.173], [2.776, 6.042, 8.004], [9.615, 0.346, 1.754], [5.951, 7.014, 7.844], [0.915, 8.505, 7.089], [1.617, 5.23, 4.702], [8.658, 2.649, 10.454], [3.935, 7.434, 4.955], [0.109, 0.535, 9.044], [9.628, 3.102, 4.208], [9.5, 0.216, 5.597], [4.167, 9.099, 2.138], [10.454, 8.568, 10.409], [5.745, 3.294, 9.128], [1.946, 0.244, 0.94], [4.367, 4.089, 6.375], [9.844, 5.877, 2.074], [4.777, 6.34, 0.004], [10.454, 5.433, 8.124], [1.234, 2.034, 6.517], [1.537, 10.227, 4.06], [7.129, 9.044, 0.069]], "Mg": [[6.23, 1.861, 5.784], [6.571, 9.137, 5.274], [2.635, 3.117, 9.662]], "O": [[1.798, 2.267, 0.519], [6.4, 10.773, 10.214], [7.848, 1.61, 2.306], [7.946, 7.031, 0.609], [5.717, 5.314, 1.84], [10.273, 9.463, 8.431], [3.007, 7.575, 0.567], [0.692, 4.73, 1.455], [5.907, 0.343, 4.497], [8.875, 4.292, 9.097], [8.68, 7.088, 3.38], [5.595, 7.993, 1.016], [3.101, 0.109, 2.746], [8.097, 4.407, 3.625], [7.02, 8.601, 8.805], [2.049, 6.892, 6.15], [2.176, 3.899, 6.184], [10.643, 5.153, 4.002], [4.945, 2.984, 4.814], [0.006, 7.136, 0.823], [8.683, 4.599, 0.716], [2.239, 3.147, 3.157], [9.647, 4.401, 6.378], [3.357, 4.788, 0.289], [2.79, 8.593, 3.681], [0.499, 10.521, 2.295], [8.511, 10.392, 3.67], [1.696, 1.773, 8.481], [4.799, 9.061, 6.239], [3.747, 10.288, 0.301], [3.901, 4.293, 8.428], [6.694, 2.881, 0.094], [0.115, 1.619, 4.819], [4.977, 2.476, 2.153], [10.205, 7.054, 6.7], [4.626, 6.151, 6.496], [8.188, 1.947, 5.383], [10.129, 1.418, 7.36], [4.29, 2.079, 9.902], [2.869, 0.516, 5.553], [10.369, 2.431, 2.308], [6.48, 5.607, 9.585], [9.272, 6.831, 9.305], [7.892, 10.065, 6.559], [4.24, 7.291, 9.055], [7.613, 1.783, 8.726], [1.255, 4.88, 9.148], [1.105, 10.049, 10.327], [5.639, 8.136, 3.792], [10.07, 1.277, 10.752], [1.421, 7.538, 8.967], [2.665, 9.8, 7.803], [6.34, 3.476, 7.111], [3.418, 5.656, 3.836], [5.164, 0.686, 7.193], [6.042, 10.475, 1.904], [9.026, 9.682, 0.512], [0.224, 9.779, 5.593], [7.39, 7.259, 6.246]]}}, "structure_relaxed_by_dft": {"cubic_cell_side_angstrom": 10.905, "positions_angstrom": {"Ge": [[8.172, 5.72, 10.263], [3.866, 10.481, 6.714], [7.002, 0.273, 3.162], [0.993, 3.064, 1.857]], "In": [[8.48, 2.94, 7.254], [1.605, 6.047, 0.085], [6.927, 3.568, 2.09], [6.805, 10.796, 8.248], [3.919, 1.555, 3.814], [2.93, 8.901, 9.772], [5.225, 1.065, 0.46], [8.709, 8.293, 7.561], [3.846, 4.304, 2.294], [6.795, 6.97, 2.522], [8.879, 6.035, 5.157], [2.766, 6.021, 7.989], [9.586, 0.342, 1.751], [5.933, 6.994, 7.828], [0.908, 8.491, 7.075], [1.595, 5.244, 4.698], [8.644, 2.632, 10.438], [3.929, 7.415, 4.939], [0.121, 0.538, 9.016], [9.601, 3.098, 4.202], [9.479, 0.209, 5.584], [4.14, 9.064, 2.118], [10.431, 8.554, 10.385], [5.74, 3.28, 9.103], [1.947, 0.25, 0.924], [4.365, 4.086, 6.355], [9.829, 5.899, 2.065], [4.776, 6.312, 0.001], [10.449, 5.419, 8.099], [1.227, 2.052, 6.493], [1.52, 10.204, 4.039], [7.112, 9.017, 0.072]], "Mg": [[6.214, 1.865, 5.771], [6.555, 9.124, 5.263], [2.633, 3.117, 9.64]], "O": [[1.788, 2.272, 0.506], [6.432, 10.772, 10.211], [7.827, 1.612, 2.324], [7.939, 7.01, 0.615], [5.702, 5.301, 1.849], [10.249, 9.452, 8.403], [3.004, 7.566, 0.584], [0.701, 4.734, 1.469], [5.874, 0.342, 4.502], [8.868, 4.283, 9.073], [8.667, 7.104, 3.378], [5.582, 7.964, 1.011], [3.092, 0.095, 2.726], [8.046, 4.41, 3.652], [6.995, 8.578, 8.789], [2.047, 6.89, 6.143], [2.165, 3.919, 6.182], [10.607, 5.151, 3.986], [4.932, 2.988, 4.787], [0.028, 7.149, 0.838], [8.686, 4.582, 0.724], [2.236, 3.116, 3.16], [9.657, 4.375, 6.348], [3.354, 4.766, 0.282], [2.765, 8.564, 3.674], [0.494, 10.495, 2.276], [8.484, 10.35, 3.671], [1.707, 1.77, 8.452], [4.788, 9.037, 6.238], [3.753, 10.265, 0.278], [3.905, 4.287, 8.41], [6.68, 2.887, 0.096], [0.121, 1.601, 4.79], [4.969, 2.459, 2.147], [10.187, 7.034, 6.675], [4.625, 6.137, 6.471], [8.168, 1.935, 5.369], [10.109, 1.42, 7.339], [4.28, 2.068, 9.876], [2.854, 0.518, 5.539], [10.328, 2.429, 2.298], [6.473, 5.59, 9.559], [9.271, 6.821, 9.284], [7.869, 10.043, 6.547], [4.226, 7.28, 9.038], [7.607, 1.78, 8.709], [1.256, 4.857, 9.143], [1.107, 10.023, 10.297], [5.624, 8.124, 3.791], [10.062, 1.263, 10.728], [1.406, 7.512, 8.957], [2.647, 9.78, 7.788], [6.339, 3.479, 7.086], [3.399, 5.646, 3.821], [5.149, 0.699, 7.187], [6.022, 10.438, 1.906], [9.005, 9.656, 0.52], [0.212, 9.744, 5.57], [7.376, 7.23, 6.236]]}}, "run_times": ["r²SCAN response to a field in our DFT code, 4 runs (98 to 100 atoms): 27 to 31 s each on one H100."]}